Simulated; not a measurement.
{"material": "amorphous SiO₂/largely crystalline HfO₂ with an oxide layer of 50% Be and 50% Ge", "family": "dipole layers between amorphous silica and largely crystalline hafnia", "design": {"dopant": "Be", "codopant": "Ge", "share": 50}, "added_cations_1e14_per_cm2": {"Be": 3.63, "Ge": 3.63}, "method": "Learned potentials made this structure. NEP89 quenched the two films, and PET-MAD relaxed them, and then, with every mass set to 25 u, melted the middle of the stack at 5000 K, held it at 3200 K for 4.5 ps, cooled it to 1400 K in 9 ps and then to 100 K, and relaxed it. r²SCAN at 500 eV (PAW, Γ point, dipole correction) then relaxed it for up to 12 steps, towards 0.12 eV/Å. Atoms tagged 0 stayed where the potentials put them, and those tagged 2 moved as one body. The undoped stacks' and crystalline oxides' values were calculated beforehand in the DFT code, with the same PAW files. A threshold shift is the vacuum step of a blank, which is the same stack with a layer of HfO₂, less this stack's.", "check_against_measurements": "This method missed its check: for six elements, differences between mean shifts were 0.32 V off, where 0.25 was allowed and predicting no change gives 0.44. That supports a large change's direction, and not its size. The other quantities are unchecked. No measured shift was compared for Be. No measured shift was compared for Ge.", "limits": "There is no silicon channel, gate metal or fixed charge, and the layer was put at the interface by hand. The potentials have no explicit long-range electrostatics. PET-MAD's energies favour large dipoles more than r²SCAN's do, so it probably exaggerates differences between layers. The slab's free faces can set its gap. The melt's height is fixed by an assumed volume for each oxide, which the added thickness mostly repeats.", "note": "This is one small glass. Its step scatters from glass to glass by 0.6 to 1.2 V, depending on the layer, so only the mean of many is a prediction. A state's shares are as the DFT code divides it among the atoms, and another division would give other shares.", "zero_of_the_shifts": "The blank only adds HfO₂ to HfO₂, which should shift nothing, yet its vacuum step lies 0.26 ± 0.05 V from that of the stack with no layer, for an unknown cause. So the zero of these shifts is unsure by about that much, and those from the blank were mostly more negative than the measured ones.", "threshold_shift_of_all_cells_V": {"mean": 0.158, "standard_error": 0.072, "cells": 126, "mean_from_the_stack_with_no_layer": 0.423}, "r2SCAN": {"vacuum_step_hafnia_less_silica_eV": -2.57, "slab_gap_eV": 3.325, "highest_filled_state_shares": {"O": 0.94, "Si": 0.03, "Hf": 0.0, "Ge": 0.01, "Be": 0.01}, "lowest_empty_state_shares": {"O": 0.51, "Si": 0.0, "Hf": 0.25, "Ge": 0.23, "Be": 0.01}, "threshold_shift_V": 0.999, "largest_force_left_eV_per_angstrom": 0.081, "dopants": {"Be": {"effective_coordination_number": 3.21, "oxygen_bond_angstrom": 1.577, "share_of_its_oxygens_on_Si": 0.45, "share_of_its_oxygens_on_Hf": 0.45}, "Ge": {"effective_coordination_number": 4.13, "oxygen_bond_angstrom": 1.78, "share_of_its_oxygens_on_Si": 0.29, "share_of_its_oxygens_on_Hf": 0.59}}, "Si_O_Si_bridges": 44, "oxygens_on_one_Si": 9, "O_O_bonds": 0}, "structure_from_the_learned_potentials": {"cell_angstrom": [10.5, 10.5, 28.0], "elements": "O Si Si O O Si Si O O Si O O O O O O Si Si O O O O O Si O O O O O Si O O Si Si Si O O O O O Si O Si O O Si O Si O O O O O O Si Si Si O Si O Si O O O O O Si Si Si O O O O O O O Hf O O Hf Hf O Hf O Hf O O Hf O O O Hf O O Hf O Hf O O Hf O O O O Hf O O O Hf Hf O O O Hf O Hf O Hf O O O Hf O Hf O Hf O O O Hf O O Hf O O Hf O Hf O O O Hf O O O Ge O O Be Be O Be O Ge O O Ge Be O O O Ge O O", "tags": "01110110100100100000110011110000010110001101001101000110001101001101100012212112121121211212222111121122221221122221211121122112121112212211212211111111111111111111", "positions_angstrom": [[3.617, 1.126, 7.188], [0.27, 3.125, 10.63], [8.277, 10.17, 11.418], [8.2, 0.719, 10.19], [2.63, 7.328, 5.362], [7.018, 5.886, 11.556], [3.031, 1.925, 11.276], [6.095, 4.151, 5.598], [7.544, 6.85, 12.753], [1.507, 3.139, 5.984], [9.418, 0.23, 5.815], [1.847, 8.088, 9.778], [2.141, 4.634, 5.745], [0.182, 6.115, 5.807], [6.106, 2.982, 10.002], [10.441, 2.784, 5.652], [6.279, 2.517, 5.789], [1.749, 6.162, 6.138], [7.219, 9.412, 6.667], [8.988, 1.961, 7.738], [2.113, 1.472, 12.69], [10.118, 3.382, 12.088], [2.459, 2.173, 5.088], [8.832, 9.543, 6.768], [4.065, 3.275, 11.671], [4.109, 8.332, 10.898], [9.369, 9.009, 10.994], [1.532, 8.327, 12.145], [9.32, 8.074, 6.372], [2.61, 7.685, 8.457], [4.846, 8.746, 6.128], [6.202, 2.205, 7.388], [6.778, 5.261, 6.589], [9.301, 9.529, 14.009], [9.443, 6.507, 6.743], [10.475, 1.697, 9.862], [6.72, 9.771, 11.766], [1.699, 2.822, 7.579], [9.465, 6.393, 8.375], [7.808, 2.2, 5.337], [10.43, 8.046, 11.814], [5.954, 6.596, 10.609], [3.26, 8.761, 5.905], [10.367, 6.633, 11.019], [5.09, 1.649, 5.072], [9.194, 1.832, 6.113], [2.93, 1.54, 9.649], [2.63, 7.608, 11.149], [9.324, 9.931, 8.266], [8.19, 5.45, 10.556], [3.969, 6.852, 8.771], [2.619, 8.9, 7.382], [6.53, 4.688, 8.089], [8.886, 0.129, 12.876], [5.724, 3.203, 11.566], [3.077, 2.262, 8.215], [6.088, 8.315, 7.034], [6.265, 6.781, 6.544], [9.608, 5.745, 9.859], [10.353, 4.336, 9.635], [3.602, 1.123, 5.557], [6.326, 2.003, 12.466], [8.343, 5.433, 6.244], [1.749, 6.509, 7.745], [1.013, 0.78, 17.118], [10.46, 2.246, 15.369], [5.746, 3.326, 8.466], [9.291, 0.944, 8.991], [5.05, 7.582, 9.771], [5.972, 8.356, 8.667], [3.092, 10.142, 5.054], [4.138, 3.494, 8.315], [1.225, 4.366, 17.188], [0.252, 7.908, 20.922], [0.3, 9.66, 22.877], [5.883, 9.126, 16.706], [1.666, 9.658, 21.402], [6.603, 6.005, 19.109], [7.977, 8.979, 14.834], [6.915, 2.651, 21.42], [10.161, 7.82, 18.833], [5.504, 0.906, 20.932], [7.82, 2.593, 17.642], [7.479, 6.284, 15.545], [9.507, 4.402, 22.512], [2.839, 6.045, 11.369], [8.359, 9.656, 22.942], [0.02, 4.35, 18.811], [2.661, 10.234, 15.491], [8.026, 4.401, 21.134], [1.979, 4.332, 13.112], [6.915, 6.152, 21.42], [3.102, 9.656, 22.936], [8.361, 6.155, 22.942], [1.666, 2.657, 21.399], [6.599, 9.908, 19.249], [2.311, 6.516, 17.382], [1.431, 2.643, 19.198], [6.558, 4.168, 17.243], [6.918, 9.653, 21.416], [1.44, 9.675, 19.042], [3.654, 4.88, 17.901], [5.545, 2.651, 22.893], [5.5, 4.401, 20.934], [1.665, 6.158, 21.402], [2.781, 7.908, 21.118], [9.312, 5.931, 18.909], [8.03, 7.903, 21.129], [9.505, 7.904, 22.512], [5.367, 4.431, 18.853], [10.4, 10.31, 14.931], [5.501, 7.897, 20.933], [8.36, 2.651, 22.946], [9.507, 0.905, 22.511], [5.546, 6.15, 22.893], [1.626, 1.222, 14.542], [0.25, 4.407, 20.92], [5.282, 0.957, 18.839], [9.3, 9.69, 19.036], [3.524, 0.691, 17.82], [0.302, 2.657, 22.878], [2.715, 2.924, 17.675], [6.674, 2.644, 19.319], [4.248, 4.405, 22.514], [5.544, 9.654, 22.883], [4.543, 9.14, 15.348], [1.389, 6.13, 19.239], [2.784, 0.906, 21.116], [9.367, 2.599, 19.0], [4.248, 7.904, 22.514], [9.122, 4.152, 16.958], [8.931, 0.827, 17.102], [10.4, 0.806, 18.871], [2.779, 4.41, 21.118], [0.301, 6.155, 22.878], [7.577, 9.684, 17.535], [0.254, 0.911, 20.92], [4.25, 0.904, 22.513], [2.707, 5.964, 15.495], [4.206, 2.715, 18.996], [8.032, 0.904, 21.126], [7.828, 5.892, 17.431], [3.103, 2.657, 22.929], [3.103, 6.158, 22.933], [1.892, 3.291, 10.881], [2.311, 9.943, 17.392], [0.206, 4.623, 14.663], [5.108, 0.004, 14.086], [0.381, 4.12, 13.129], [10.17, 3.724, 15.805], [8.383, 7.857, 17.625], [10.107, 0.891, 16.069], [3.219, 8.38, 17.151], [2.011, 4.552, 14.841], [6.445, 1.163, 17.235], [2.609, 2.907, 15.482], [5.551, 0.42, 12.456], [2.714, 4.542, 11.69], [0.667, 7.625, 17.186], [5.355, 7.688, 14.32], [4.154, 0.688, 11.497], [7.084, 7.437, 14.337], [6.312, 4.572, 12.176], [9.89, 8.172, 13.354]]}, "structure_after_r2SCAN": {"cell_angstrom": [10.5, 10.5, 28.0], "elements": "O Si Si O O Si Si O O Si O O O O O O Si Si O O O O O Si O O O O O Si O O Si Si Si O O O O O Si O Si O O Si O Si O O O O O O Si Si Si O Si O Si O O O O O Si Si Si O O O O O O O Hf O O Hf Hf O Hf O Hf O O Hf O O O Hf O O Hf O Hf O O Hf O O O O Hf O O O Hf Hf O O O Hf O Hf O Hf O O O Hf O Hf O Hf O O O Hf O O Hf O O Hf O Hf O O O Hf O O O Ge O O Be Be O Be O Ge O O Ge Be O O O Ge O O", "tags": "01110110100100100000110011110000010110001101001101000110001101001101100012212112121121211212222111121122221221122221211121122112121112212211212211111111111111111111", "positions_angstrom": [[3.617, 1.126, 7.188], [0.322, 3.071, 10.517], [8.317, 10.083, 11.35], [8.247, 0.705, 10.194], [2.63, 7.328, 5.362], [7.038, 5.772, 11.456], [3.06, 1.831, 11.213], [6.095, 4.151, 5.598], [7.559, 6.797, 12.606], [1.507, 3.139, 5.984], [9.418, 0.23, 5.815], [1.899, 8.088, 9.809], [2.141, 4.634, 5.745], [0.182, 6.115, 5.807], [6.117, 2.933, 9.986], [10.441, 2.784, 5.652], [6.279, 2.517, 5.789], [1.749, 6.162, 6.138], [7.219, 9.412, 6.667], [8.988, 1.961, 7.738], [2.079, 1.352, 12.555], [10.119, 3.313, 11.95], [2.459, 2.173, 5.088], [8.832, 9.543, 6.768], [4.083, 3.168, 11.665], [4.177, 8.216, 10.958], [9.456, 8.96, 10.941], [1.569, 8.178, 12.168], [9.32, 8.074, 6.372], [2.61, 7.685, 8.457], [4.846, 8.746, 6.128], [6.202, 2.205, 7.388], [6.778, 5.261, 6.589], [9.273, 9.378, 13.935], [9.443, 6.507, 6.743], [10.543, 1.629, 9.792], [6.753, 9.662, 11.653], [1.699, 2.822, 7.579], [9.465, 6.393, 8.375], [7.808, 2.2, 5.337], [10.474, 7.947, 11.762], [5.99, 6.459, 10.477], [3.26, 8.761, 5.905], [10.39, 6.54, 10.973], [5.09, 1.649, 5.072], [9.194, 1.832, 6.113], [2.964, 1.458, 9.606], [2.68, 7.509, 11.146], [9.324, 9.931, 8.266], [8.237, 5.298, 10.514], [3.969, 6.852, 8.771], [2.619, 8.9, 7.382], [6.53, 4.688, 8.089], [8.861, 0.01, 12.842], [5.742, 3.118, 11.549], [3.077, 2.262, 8.215], [6.088, 8.315, 7.034], [6.265, 6.781, 6.544], [9.635, 5.664, 9.805], [10.419, 4.289, 9.526], [3.602, 1.123, 5.557], [6.348, 1.903, 12.429], [8.343, 5.433, 6.244], [1.749, 6.509, 7.745], [0.994, 0.726, 16.906], [10.357, 2.115, 15.12], [5.746, 3.326, 8.466], [9.309, 0.931, 8.968], [5.081, 7.53, 9.756], [5.972, 8.356, 8.667], [3.092, 10.142, 5.054], [4.138, 3.494, 8.315], [1.197, 4.215, 16.998], [0.168, 7.74, 20.688], [0.216, 9.491, 22.643], [5.805, 8.926, 16.549], [1.582, 9.49, 21.168], [6.525, 5.838, 18.897], [7.945, 8.833, 14.761], [6.831, 2.483, 21.186], [10.082, 7.646, 18.605], [5.42, 0.738, 20.698], [7.744, 2.433, 17.4], [7.402, 6.126, 15.357], [9.423, 4.234, 22.278], [2.876, 5.941, 11.296], [8.275, 9.487, 22.708], [-0.045, 4.189, 18.574], [2.615, 10.082, 15.289], [7.942, 4.233, 20.9], [1.955, 4.243, 13.005], [6.831, 5.984, 21.186], [3.018, 9.488, 22.702], [8.277, 5.987, 22.708], [1.582, 2.489, 21.165], [6.555, 9.746, 19.019], [2.273, 6.385, 17.202], [1.356, 2.488, 19.0], [6.481, 4.005, 17.019], [6.834, 9.485, 21.182], [1.366, 9.536, 18.795], [3.583, 4.732, 17.722], [5.461, 2.483, 22.659], [5.415, 4.232, 20.7], [1.581, 5.99, 21.168], [2.697, 7.74, 20.884], [9.236, 5.752, 18.705], [7.945, 7.735, 20.895], [9.421, 7.736, 22.278], [5.296, 4.261, 18.619], [10.38, 10.137, 14.85], [5.417, 7.729, 20.699], [8.276, 2.483, 22.712], [9.423, 0.736, 22.277], [5.462, 5.981, 22.659], [1.564, 1.084, 14.379], [0.165, 4.238, 20.686], [5.241, 0.78, 18.598], [9.244, 9.53, 18.806], [3.474, 0.527, 17.618], [0.218, 2.489, 22.644], [2.646, 2.751, 17.481], [6.618, 2.468, 19.085], [4.164, 4.237, 22.28], [5.46, 9.485, 22.649], [4.495, 8.977, 15.17], [1.309, 5.97, 19.032], [2.699, 0.737, 20.882], [9.288, 2.451, 18.772], [4.164, 7.736, 22.28], [9.057, 4.001, 16.722], [8.888, 0.679, 16.896], [10.325, 0.657, 18.636], [2.695, 4.242, 20.884], [0.217, 5.987, 22.644], [7.53, 9.508, 17.291], [0.17, 0.743, 20.686], [4.165, 0.736, 22.279], [2.675, 5.837, 15.338], [4.159, 2.542, 18.764], [7.948, 0.736, 20.892], [7.756, 5.722, 17.228], [3.018, 2.488, 22.695], [3.018, 5.99, 22.699], [1.937, 3.228, 10.79], [2.254, 9.812, 17.166], [0.144, 4.538, 14.506], [5.181, -0.137, 13.999], [0.358, 4.084, 12.973], [10.009, 3.571, 15.513], [8.318, 7.679, 17.434], [10.056, 0.789, 15.877], [3.152, 8.242, 16.976], [1.946, 4.418, 14.728], [6.388, 0.992, 16.992], [2.545, 2.751, 15.31], [5.594, 0.307, 12.367], [2.738, 4.444, 11.617], [0.594, 7.432, 16.97], [5.306, 7.537, 14.139], [4.17, 0.579, 11.458], [7.036, 7.315, 14.18], [6.325, 4.495, 12.15], [9.875, 8.036, 13.282]]}, "run_times": ["melt and quench of 2 cells with the learned potential PET-MAD, 64 runs (164 atoms): 3,076 to 6,267 s each on 4 vCPUs (AMD EPYC).", "r²SCAN relaxation, 128 runs (164 atoms): 103 to 547 s each on 16 vCPUs (AMD EPYC, Intel Xeon).", "HSE06 single point, 4 runs (164 atoms): 415 to 1,285 s each on 16 vCPUs (AMD EPYC, Intel Xeon)."]}